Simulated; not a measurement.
{"formula": "Mg2RhGa8", "space_group": "P4/mmm", "property": "orbital make-up of the electronic states", "method": {"name": "r²SCAN, with Löwdin's projections of the states", "program": "our DFT code", "known_error": "In our tests on 61 crystals, our DFT code and VASP agreed within 0.05 eV on a centre and 1 point on a share nine times in ten, but another choice of orbitals often changes a share by 10 to 60% of itself, and typically moves a centre by 0.1 eV, or by 0.3 for an early metal's d and 0.7 for a metal's p."}, "notes": ["Our DFT code projects the states on free atoms' orbitals, made orthogonal by Löwdin's method, and our own script averages over energy, so counts and shares are approximate.", "A shell's centre is the mean energy of the middle 80% of its filled states, over all its element's atoms, and its marks are the means around their 10% and 90% points. Its count includes its share of the bonds, so a formally empty shell has one too.", "Energies are from the Fermi level, and states are counted down to −12 eV, or −17 for Ga 4s and Ga 4p. A shell may have gaps between its marks, so its centre is a mean and needn't be a level. Weight in a distant band can pull a mark far out, and the centre too.", "Densities of states are of both spins, and are converged to about 5%, except beside narrow peaks and in dips. Those at the Fermi level are averaged over about 0.1 eV, so beside a steep edge they take in its tail.", "The rest of the states lies in shells that aren't named, such as most elements' outer s, or in no orbital, as between the atoms. Most metals' empty p shells aren't projected on, so their neighbours' counts and shares take in part of that weight."], "structure": {"cell": {"a": 4.148, "c": 11.074}, "sites": [["Mg", "2g", 0, 0, 0.3124], ["Rh", "1a", 0, 0, 0], ["Ga", "2e", 0, 0.5, 0.5], ["Ga", "2h", 0.5, 0.5, 0.305], ["Ga", "4i", 0, 0.5, 0.1292]], "relaxed_in": "r²SCAN", "starting_structure": "a calculated one from the Alexandria database"}, "values": {"filled_shells": {"Rh 4d": {"electrons_per_atom": 8.4, "centre_eV": -3.13, "lower_mark_eV": -5.3, "upper_mark_eV": -1.3}, "Ga 4s": {"electrons_per_atom": 1.2, "centre_eV": -6.14, "lower_mark_eV": -9.9, "upper_mark_eV": -1.4}, "Ga 4p": {"electrons_per_atom": 2.2, "centre_eV": -3.94, "lower_mark_eV": -8.6, "upper_mark_eV": -0.8}}, "states_at_the_fermi_level_per_eV_per_atom": 0.35, "mean_states_per_eV_per_atom_in_ranges_from_the_fermi_level": {"−1.5 to 0 eV": 0.37, "−0.3 to 0 eV": 0.31, "0 to 0.3 eV": 0.34, "0 to 1.5 eV": 0.35}, "shares_at_the_fermi_level_percent": {"Ga 4p": 59, "Ga 4s": 22, "Rh 4d": 10, "the rest": 9}, "states_at_the_fermi_level_per_eV_per_atom_of_its_element": {"Rh 4d": 0.37, "Ga 4s": 0.11, "Ga 4p": 0.28}}, "ground_state": {"method": "r²SCAN", "program": "our DFT code", "energy_above_hull_meV_per_atom": 83, "magnetic_order": "none"}, "notes_on_the_results": {"notes": ["Within 1.5 eV of the Fermi level the density of states, per eV and atom and averaged over about 0.1 eV, is highest (0.45) at −1.45 eV. Within 1.5 eV of the Fermi level it is lowest (0.30) at −0.20 eV."]}, "run_times": {"this_property": ["Our DFT code, r²SCAN single point with density of states (11 atoms, 324 k-points, 1,536-point k-mesh for the density of states): 16 s on 16 vCPUs (AMD EPYC)."]}}